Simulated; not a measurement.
{"material": "Al0.67Sc0.33N with Mg on 4.17% of the cation sites and Si on 4.17% of the cation sites, stress-free", "series": ["Wurtzites with 2 Mg on cation sites and 2 Si on cation sites, in a cell of 48 formula units, stress-free: the host changes", "Al0.67Sc0.33N with 2 Mg on cation sites and 2 X on cation sites, in a cell of 48 formula units, stress-free: the element X changes", "Al0.67Sc0.33N with n Mg on cation sites and n Si on cation sites, in a cell of 48 formula units, stress-free: the number n changes", "Al0.67Sc0.33N with 2 X on cation sites and 2 Si on cation sites, in a cell of 48 formula units, stress-free: the element X changes"], "method": "Plane-wave PAW DFT in our DFT code, with static nuclei, in a neutral periodic cell of 48 formula units, Al28Sc16Si2Mg2N48. Structures were searched with the learned potential PET-MAD, which also proposed the steps, and relaxed on r²SCAN+rVV10's forces at the k-point (¼, ¼, ¼). Values in r²SCAN, PBEsol and LDA are each relaxed again in that functional, on its own lattice, and HSE06's are single points on the r²SCAN+rVV10 structures. Energies, gaps and charges are taken on four k-points that include Γ, after a search for lower electronic states, which also tries spin in the main method, and in the others if the gap is narrow. A gap is between the last filled and the first empty level there, a defect's included. The smooth cutoff is centred at 570 eV, or 510 eV in HSE06. The cell's size and c/a are free, and it keeps its hexagonal shape. The cations are in one fixed quasi-random arrangement. Coordinations are Hoppe's effective ones, with their weighted bond lengths. The dopants' and vacancies' sites aren't searched again in the reversed state, so it can differ in energy. Uniform reversal is a climbing elastic band on which the columns of atoms along c are held in step. The atoms are otherwise free. A barrier is its top over the starting state. That top wasn't tested for a second unstable direction, so a lower way may lie beside it. The polarisation is half the charge that a reversal moves along c, by Berry phases. Those phases, and the images' and the reversed state's energies, are at (¼, ¼, ¼). The steepest slope is the field along c at which the band's own path would run downhill throughout. Nothing is relaxed in a field, so it only estimates the intrinsic coercive field. Real films switch by nuclei and moving walls, at lower fields. The free path holds no atoms, and its barrier depends on the cell's size. It was searched with PET-MAD, on which its way between the saddles rests. The other methods have only the saddle that is highest in the main one.", "known_errors": ["The checks against measurements give mean differences, for r²SCAN+rVV10 unless another method is named. Our marks were set beforehand. A value's is in brackets, and changes between compositions or stresses have to be within 50% of their size, with 80% going the right way.", "The polarisation, against the remanent one of AlScN, AlBN, AlYN, AlGdN, GaScN and ZnMgO films: 7% off on 15 values (mark 10%); the changes are 37% off; 6 of 6 go the right way. This met our marks.", "The steepest slope of a uniform reversal's energy against its polarisation, in stress-free cells, against alloy films' coercive fields: 4.0 times as large on 9 values (mark 50%). This missed our marks. In clamped AlScN it's 6 times. Films switch by nuclei and moving walls.", "That slope's relative changes, against those of coercive fields: the changes are 39% off; 12 of 14 go the right way. This met our marks.", "Barriers have no measured values. Other dopants weren't checked, nor the effects of vacancies.", "VASP's r²SCAN+rVV10 differs by 1% on 6 barriers (of 228 meV per formula unit on average).", "In undoped crystals, on 24 barriers (of 409 meV per formula unit on average), the differences from the RPA are 3% for r²SCAN+rVV10, 4% for r²SCAN, 8% for PBEsol, 4% for LDA and 2% for HSE06.", "The free path is searched twice, the second time harder, and the lower sound one is kept. ", "Our DFT code warns that the Berry phases' mesh is coarse, but 2×2×4 k-points changed 7 polarisations by 0.2% at most.", "Another quasi-random arrangement of the dopants changed 12 uniform barriers by 4% on average, and 19 meV per formula unit at most."], "starting_state": {"r²SCAN+rVV10": {"a_A": 3.263, "c_A": 5.008, "c_over_a": 1.535, "mean_u": 0.3941, "least_and_most_buckling_of_a_column_A": [0.34, 0.63], "volume_per_cation_site_A3": 23.09, "by_element": {"Al": {"coordination": 3.9, "bond_A": 1.906, "bader_charge_e": 2.49}, "Sc": {"coordination": 4.0, "bond_A": 2.071, "bader_charge_e": 1.88}, "Si": {"coordination": 3.9, "bond_A": 1.786, "bader_charge_e": 3.12}, "Mg": {"coordination": 4.0, "bond_A": 2.052, "bader_charge_e": 1.69}, "N": {"coordination": 3.7, "bond_A": 1.94, "bader_charge_e": -2.28}}}, "gap_eV": {"r²SCAN+rVV10": 3.48, "HSE06": 4.36}}, "uniform_reversal": {"by the layered hexagonal structure": {"motion": "Each buckled layer flattens, and buckles the other way.", "barrier_meV_per_formula_unit": {"r²SCAN+rVV10": 82.9, "r²SCAN": 92.1, "PBEsol": 55.1, "LDA": 48.0, "HSE06": 82.0}, "polarisation_uC_per_cm2": {"r²SCAN+rVV10": 111.7, "r²SCAN": 112.4, "PBEsol": 109.9, "LDA": 110.2}, "steepest_slope_as_a_field_there_and_back_MV_per_cm": {"r²SCAN+rVV10": [11.8, 12.1], "r²SCAN": [13.0, 13.4], "PBEsol": [8.5, 8.8], "LDA": [7.8, 8.0]}, "reversed_state's_energy_meV_per_formula_unit": {"r²SCAN+rVV10": 3.6, "r²SCAN": 3.4, "PBEsol": 3.7, "LDA": 3.9}, "r²SCAN+rVV10": {"anions'_mean_travel_against_the_cations_A": 1.062, "effective_charge_of_an_anion_over_that_travel_e": -3.03, "images": {"charge_switched_uC_per_cm2": [0.0, 7.6, 17.4, 31.1, 50.0, 75.5, 116.5, 149.3, 174.3, 193.0, 206.4, 216.0, 223.3], "energy_meV_per_formula_unit": [0.0, 5.9, 21.3, 44.2, 68.0, 79.3, 73.9, 82.4, 71.5, 48.1, 25.1, 9.6, 3.6], "largest_force_left_eV_per_A": 0.04}}, "top": {"r²SCAN+rVV10": {"a_A": 3.406, "c_A": 4.392, "c_over_a": 1.289, "mean_u": 0.5327, "least_and_most_buckling_of_a_column_A": [-0.17, -0.09], "volume_per_cation_site_A3": 22.06, "by_element": {"Al": {"coordination": 4.2, "bond_A": 1.948, "bader_charge_e": 2.51}, "Sc": {"coordination": 4.7, "bond_A": 2.105, "bader_charge_e": 1.88}, "Si": {"coordination": 3.9, "bond_A": 1.816, "bader_charge_e": 3.1}, "Mg": {"coordination": 4.2, "bond_A": 2.073, "bader_charge_e": 1.7}, "N": {"coordination": 4.1, "bond_A": 1.984, "bader_charge_e": -2.29}}}, "gap_eV": {"r²SCAN+rVV10": 2.1, "HSE06": 2.93}}}}, "lowest_free_path_found": {"search": "PET-MAD relaxed 10 paths, towards 1 reversed state. The one that was kept, by its r²SCAN+rVV10 top, began as the route by the layered hexagonal structure, taken by single columns. It has 19 high summits in PET-MAD, of which r²SCAN+rVV10 refined 2.", "barrier_meV_per_formula_unit": {"r²SCAN+rVV10": 61.8, "r²SCAN": 59.4, "PBEsol": 60.4, "HSE06": 59.7}, "r²SCAN+rVV10": {"barrier_eV_per_cell": 2.97, "barrier_over_the_lowest_uniform_one": 0.75, "columns_at_the_top": {"under a fifth of the way": 11, "on their way": 1, "over four fifths of the way": 12}}, "top": {"r²SCAN+rVV10": {"a_A": 3.284, "c_A": 5.0, "c_over_a": 1.523, "mean_u": 0.5065, "least_and_most_buckling_of_a_column_A": [-0.61, 0.62], "volume_per_cation_site_A3": 23.34, "by_element": {"Al": {"coordination": 3.9, "bond_A": 1.9, "bader_charge_e": 2.5}, "Sc": {"coordination": 4.0, "bond_A": 2.083, "bader_charge_e": 1.89}, "Si": {"coordination": 3.5, "bond_A": 1.754, "bader_charge_e": 3.06}, "Mg": {"coordination": 4.0, "bond_A": 2.036, "bader_charge_e": 1.7}, "N": {"coordination": 3.6, "bond_A": 1.933, "bader_charge_e": -2.28}}}, "gap_eV": {"r²SCAN+rVV10": 3.09, "HSE06": 3.92}}}, "changes": {"from": "AlN with Sc on 33.3% of the cation sites, stress-free", "the barrier to uniform reversal by the layered hexagonal structure, in meV per formula unit": {"r²SCAN+rVV10": 1.1, "r²SCAN": 0.9, "PBEsol": 2.4, "LDA": 2.0, "HSE06": 1.7, "methods_agree_on_the_sign": "too close to tell"}, "the barrier on the lowest free path found, in meV per formula unit": {"r²SCAN+rVV10": 1.8, "r²SCAN": 1.3, "PBEsol": 3.5, "HSE06": 2.8, "methods_agree_on_the_sign": "too close to tell among these, but there is no value in LDA"}, "the polarisation that reverses by the layered hexagonal structure, in μC/cm²": {"r²SCAN+rVV10": 1.2, "r²SCAN": 1.1, "PBEsol": 1.5, "LDA": 1.6, "methods_agree_on_the_sign": "yes"}}, "r²SCAN+rVV10_structure_at_the_top_by_the_layered_hexagonal_structure": {"cell_A": [[10.219, 0.0, 0.0], [0.0, 11.799, 0.0], [0.0, 0.0, 8.784]], "fractional_positions": {"Al": "0.9983 0.0094 0.9600; 0.1607 0.2508 0.9681; 0.9975 0.1604 0.2123; 0.9953 0.0070 0.4682; 0.1585 0.2429 0.4615; 0.9953 0.1710 0.7163; 0.1603 0.9255 0.2167; 0.9910 0.5001 0.4580; 0.9931 0.6733 0.7163; 0.1593 0.9235 0.7104; 0.3299 0.1661 0.2131; 0.5009 0.4152 0.2086; 0.5048 0.2504 0.4597; 0.3282 0.4937 0.9626; 0.5049 0.7451 0.9535; 0.5035 0.9172 0.2148; 0.5089 0.7523 0.4755; 0.5083 0.9153 0.7145; 0.8359 0.2469 0.9637; 0.6714 0.1620 0.2240; 0.6697 0.9987 0.4628; 0.8346 0.2434 0.4671; 0.6707 0.1649 0.7068; 0.8381 0.9232 0.2240; 0.6696 0.4984 0.4675; 0.8330 0.7532 0.4627; 0.6788 0.6690 0.7102; 0.8357 0.9223 0.7050", "Sc": "0.1652 0.4090 0.2279; 0.9987 0.4932 0.9690; 0.1635 0.7568 0.9674; 0.1571 0.7543 0.4637; 0.3316 0.9969 0.9673; 0.5053 0.2492 0.9795; 0.3377 0.0007 0.4667; 0.3313 0.1728 0.7192; 0.5102 0.4151 0.7270; 0.3398 0.6689 0.2171; 0.3373 0.4927 0.4711; 0.3317 0.6683 0.7177; 0.6716 0.9999 0.9696; 0.8270 0.4061 0.2223; 0.8319 0.7591 0.9676; 0.6662 0.6685 0.2205", "Si": "0.1526 0.4094 0.7002; 0.8370 0.4117 0.7047", "Mg": "0.9968 0.6705 0.2082; 0.6717 0.5009 0.9669", "N": "0.9993 0.0045 0.2369; 0.1609 0.2323 0.2351; 0.9972 0.1672 0.4905; 0.1489 0.4068 0.4851; 0.9968 0.0077 0.7279; 0.1499 0.2626 0.7312; 0.9988 0.1703 0.9744; 0.1733 0.4083 0.9799; 0.9954 0.5001 0.2371; 0.1680 0.7649 0.2280; 0.9850 0.6575 0.4992; 0.1537 0.9293 0.4829; 0.9970 0.4807 0.7217; 0.1560 0.7609 0.7264; 0.9978 0.6643 0.9612; 0.1515 0.9300 0.9826; 0.3368 0.0019 0.2288; 0.5015 0.2472 0.2342; 0.3328 0.1814 0.4786; 0.5141 0.4095 0.4873; 0.3344 0.9920 0.7275; 0.5146 0.2428 0.7328; 0.3206 0.1730 0.9843; 0.4917 0.4222 0.9787; 0.3418 0.4906 0.2339; 0.5023 0.7633 0.2437; 0.3430 0.6700 0.4817; 0.5150 0.9137 0.4881; 0.3031 0.4836 0.7287; 0.5148 0.7515 0.7237; 0.3433 0.6584 0.9727; 0.5013 0.9023 0.9795; 0.6656 0.0002 0.2374; 0.8364 0.2318 0.2418; 0.6673 0.1645 0.4784; 0.8338 0.4095 0.4885; 0.6723 0.0031 0.7249; 0.8311 0.2573 0.7229; 0.6822 0.1701 0.9899; 0.8325 0.4011 0.9758; 0.6556 0.4922 0.2444; 0.8341 0.7653 0.2395; 0.6708 0.6645 0.4870; 0.8353 0.9220 0.4792; 0.6979 0.5004 0.7208; 0.8332 0.7606 0.7217; 0.6610 0.6705 0.9767; 0.8476 0.9300 0.9880"}}, "notes_on_the_results": {"doubts": ["In LDA no saddle was found near the free path's top, so it has no value there."]}, "run_times": ["one route's r²SCAN+rVV10 relaxations and elastic bands in our DFT code, with starts and steps from PET-MAD (96 atoms): 561 s on 8 vCPUs (AMD EPYC 9755).", "a search for paths with PET-MAD, and its r²SCAN+rVV10 saddles in our DFT code, 2 runs (96 atoms): 2,821 to 7,595 s each on 16 vCPUs (AMD EPYC 9755).", "r²SCAN+rVV10 single points in our DFT code, with a search for lower electronic states and Bader charges (96 atoms): 747 s on 8 vCPUs (AMD EPYC 9755).", "the phases, bands and saddle relaxed again in r²SCAN, in our DFT code, with steps from PET-MAD (96 atoms): 522 s on 8 vCPUs (AMD EPYC 9755).", "r²SCAN single points in our DFT code, with a search for lower electronic states (96 atoms): 343 s on 8 vCPUs (AMD EPYC 9755).", "the phases, bands and saddle relaxed again in PBEsol, in our DFT code, with steps from PET-MAD (96 atoms): 405 s on 8 vCPUs (AMD EPYC 9755).", "PBEsol single points in our DFT code, with a search for lower electronic states (96 atoms): 74 s on 8 vCPUs (AMD EPYC 9755).", "the phases, bands and saddle relaxed again in LDA, in our DFT code, with steps from PET-MAD (96 atoms): 540 s on 8 vCPUs (AMD EPYC 9755).", "LDA single points in our DFT code, with a search for lower electronic states (96 atoms): 79 s on 8 vCPUs (AMD EPYC 9755).", "HSE06 single points in our DFT code, with a search for lower electronic states (96 atoms): 39 s on one H100.", "r²SCAN+rVV10 single points in our DFT code, with a search for lower electronic states and Berry phases (96 atoms): 455 s on 8 vCPUs (AMD EPYC 9755).", "r²SCAN single points in our DFT code, with a search for lower electronic states and Berry phases (96 atoms): 479 s on 8 vCPUs (AMD EPYC 9755).", "PBEsol single points in our DFT code, with a search for lower electronic states and Berry phases (96 atoms): 105 s on 8 vCPUs (AMD EPYC 9755).", "LDA single points in our DFT code, with a search for lower electronic states and Berry phases (96 atoms): 109 s on 8 vCPUs (AMD EPYC 9755)."]}